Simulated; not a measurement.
{"formula": "BaB2S4", "space_group": "Cc", "property": "orbital make-up of the electronic states", "method": {"name": "r²SCAN, with Löwdin's projections of the states", "program": "our DFT code", "known_error": "In our tests on 61 crystals, our DFT code and VASP agreed within 0.05 eV on a centre and 1 point on a share nine times in ten, but another choice of orbitals often changes a share by 10 to 60% of itself, and typically moves a centre by 0.1 eV, or by 0.3 for an early metal's d and 0.7 for a metal's p."}, "notes": ["Our DFT code projects the states on free atoms' orbitals, made orthogonal by Löwdin's method, and our own script averages over energy, so counts and shares are approximate.", "A shell's centre is the mean energy of the middle 80% of its filled states, over all its element's atoms, and its marks are the means around their 10% and 90% points. Its count includes its share of the bonds, so a formally empty shell has one too.", "Energies are from the valence-band top, and states are counted down to −17 eV. A shell may have gaps between its marks, so its centre is a mean and needn't be a level. Weight in a distant band can pull a mark far out, and the centre too.", "The shares of the highest filled and the lowest empty state are means over any states that are degenerate with them. Those within 0.3 eV can differ, since a flatter band nearby can outweigh that state.", "The rest of the states lies in shells that aren't named, such as most elements' outer s, or in no orbital, as between the atoms. Most metals' empty p shells aren't projected on, so their neighbours' counts and shares take in part of that weight.", "The empty d shell of Ba is projected on for the shares, and not for the counts.", "The d shell of Ba is wide enough to take in part of the neighbours' states, so its weight in the filled states can be too high.", "These states are calculated without spin–orbit coupling, which would split Ba 5p.", "The remaining notes are on the crystal's structure and ground state.", "The gap in r²SCAN is typically 20 to 30% too narrow, by our tests."], "values": {"filled_shells": {"Ba 5p": {"electrons_per_atom": 6.0, "centre_eV": -12.07, "lower_mark_eV": -12.7, "upper_mark_eV": -11.5}, "B 2p": {"electrons_per_atom": 2.3, "centre_eV": null, "lower_mark_eV": null, "upper_mark_eV": -2.0}, "S 3p": {"electrons_per_atom": 4.6, "centre_eV": -2.31, "lower_mark_eV": -6.1, "upper_mark_eV": -0.3}}, "shares_within_0.3_eV_of_the_valence_band_top_percent": {"S 3p": 92, "Ba 5d": 4, "B 2p": 2, "the rest": 3}, "shares_within_0.3_eV_of_the_conduction_band_bottom_percent": {"B 2p": 38, "Ba 5d": 30, "S 3p": 18, "the rest": 14}, "shares_of_the_highest_filled_state_percent": {"S 3p": 93, "Ba 5d": 4, "B 2p": 1, "the rest": 2}, "shares_of_the_lowest_empty_state_percent": {"B 2p": 38, "Ba 5d": 33, "S 3p": 16, "the rest": 13}}, "structure": {"cell": {"a": 6.742, "b": 15.815, "c": 6.06, "beta": 110.28}, "sites": [["Ba", "4a", 0, 0.154, 0], ["B", "4a", 0.0717, 0.481, 0.9011], ["B", "4a", 0.3121, 0.1331, 0.5867], ["S", "4a", 0.1201, 0.2154, 0.537], ["S", "4a", 0.2487, 0.4876, 0.7144], ["S", "4a", 0.3169, 0.0498, 0.7939], ["S", "4a", 0.4776, 0.1351, 0.4041]], "relaxed_in": "r²SCAN", "starting_structure": "a measured one from the Crystallography Open Database"}, "ground_state": {"method": "r²SCAN", "program": "our DFT code", "energy_above_hull_meV_per_atom": 0, "magnetic_order": "none"}, "notes_on_the_results": {"notes": ["Part of B 2p lies far down, among the s bands, which pull its lower mark down to −13.1 eV, and can pull its centre too, which comes out at −6.17 eV, so neither is given as a value.", "The highest energy at which Ba 5p holds most of the states is −11.30 eV, and the next band begins 3.15 eV above that."]}, "run_times": {"this_property": ["Our DFT code, r²SCAN single point with density of states, 2 runs (14 atoms, 5×5×5 k-mesh, 10×10×10 k-mesh for the density of states): 36 s to 1.7 min each on 16 vCPUs (AMD EPYC).", "Of these, the runs added for the analysis of the shells used 9.6 vCPU-minutes.", "Of these, the runs added for the analysis of the band edges used 27 vCPU-minutes."]}}